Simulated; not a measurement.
{"property": "XPS core-level shifts at a defect", "host": "α-Al₂O₃", "formula": "Al2O3", "space_group": "R-3c", "defect": "an interstitial Mo", "symbol": "Mo_i(0)", "charge": 0, "series": ["Core-level shifts of the host's atoms around an interstitial guest in α-Al₂O₃"], "method": "Every value is calculated by DFT, and not measured, in the plane-wave PAW program VASP 6.6.1. The cell has 190 sites, on a lattice from r²SCAN in our DFT code, with one mean-value k-point, a cutoff of 410 eV and the PAW files Al_GW, Mo_sv and O. The start is the lowest state of this charge in an earlier search of many sites, shapes and spins, in r²SCAN and HSE06. Its relaxation is in the meta-GGA r²SCAN, as a closed shell. That state's bonds, charges and core levels are used to choose at most three atoms, within 5.5 Å of the defect. On that structure, r²SCAN, the screened hybrid HSE06 and the GGA PBEsol give each one's binding energy as the difference of two total energies (ΔSCF), without and with a whole core hole. Its electron leaves the cell, the valence electrons relax, and the atoms and the other core electrons are held. The hole has no spin, and there is no spin–orbit coupling. Such an energy holds a constant of the PAW file, so only its shift is given, from a reference in the same supercell. Our own code aligns each cell with the perfect one by its far atoms' core levels, and takes out the potential of a charged defect's images, as Kumagai and Oba's point charges (Phys. Rev. B 89, 195205) in the crystal's calculated static permittivity. Bader charges are from critic2, with the smooth valence density summed in the whole density's basins, so they can differ from all-electron ones. The warm-ups start from neutral atoms' density, which in a charged cell draws a harmless warning from VASP's mixer (BRMIX).", "definitions": "A positive shift is to a higher binding energy. It's that between two peaks of one sample, with one Fermi level, in the limit of few defects. A defect that moves the Fermi level also moves all the peaks together, which isn't counted. A charged defect's own potential is counted, with no screening by free carriers or by a nearby defect of the other sign. The initial-state part is from the Kohn–Sham core level in the ground state, and the screening part is the rest, which is negative where the electrons screen the hole better than at the reference. The final state is the one that an SCF with a closed shell reached, and there are no satellites, widths or intensities. Few atoms lie beside a dilute defect, so a shift doesn't show that its peak could be seen. A small v is a vacancy.", "lab_check": "This method missed its lab check, whose mark was a mean miss of 25%. On 36 shifts of a host's atom with one or two known bonds changed, r²SCAN's mean miss was 0.63 eV, or 56% of the measured shifts' mean size (59% in HSE06 and 52% in PBEsol). Of the 34 that were measured at 0.3 eV or more, it gave 33 the right sign and 1 almost no shift, but it gave the smaller shift of Si–H in silicon the wrong sign. All are lines of O, C, Si, Ge or As, so no metal's line was checked, and none was measured at a lone defect in a bulk crystal. They are of the same bond at a surface, at an interface or in a film, where its strain, screening and charge differ. Our shift was too large in 13 of the 14 where our defect was charged (mostly O–H), and too small in 15 of the 22 where it was neutral. On 6 shifts between two forms of a guest, mostly in heavily doped or implanted samples, r²SCAN's mean miss was 2.55 eV (89%), with every sign right. Most of that miss is from two shifts in SiO₂ between forms of opposite charge, which it made about 2.5 times too large.", "known_error": "In our tests in r²SCAN, a cell about twice as large moved 35 shifts at 16 charged defects by a mean 0.02 eV (1.5% of their mean size) and at most 0.08, and 12 shifts at 6 neutral ones by a mean 0.04 eV (6%) and at most 0.15, at a deep defect in silicon. A cutoff of 600 eV with harder PAW files for the light elements moved 20 shifts by a mean 0.01 eV (0.7%). Like atoms' core levels in the perfect cells differ by up to 0.04 eV, and mostly by under 0.01, so a shift of under 0.1 eV means little. Searching 47 defects again, with three times the random moves, found a state that was over 0.1 eV lower at 5 of their 154 stable charges (3%), all in oxides.", "notes": ["A list of an atom's neighbours stops at twelve or fourteen, and may skip mere contacts, so more atoms can lie within its range of lengths.", "Mo's own line isn't given, as this defect is the reference for Mo's other forms in this crystal.", "In our tests on a few gas molecules, the frozen core of this PAW file for Al put two Al 2p shifts a mean 0.15 eV (12%) off all-electron ΔSCF's in PySCF."], "lines": [{"line": "Al 2p", "atom": "Al9", "which": "the Al whose bonds the defect changes most, or one of several such, which is on or near a site of its own, 2.2 Å from the nearest part of the defect", "neighbours_in_r²SCAN": "6 O at 1.83 to 2.17 Å and 1 Mo at 2.22 Å", "Bader_charge_in_r²SCAN_e": 2.42, "against": "the line of Al in the perfect crystal", "shift_eV": {"r²SCAN": -1.01, "HSE06": -0.94, "PBEsol": -0.95}, "agreement_between_methods": "The three methods agree on the sign. They span 0.07 eV, or 7% of their mean size.", "parts_in_r²SCAN_eV": {"initial_state": -0.31, "screening": -0.7}, "alignment_and_images_included_in_r²SCAN_eV": 0.15, "reference_sites_in_r²SCAN": [{"neighbours": "6 O at 1.86 to 1.97 Å", "Bader_charge_e": 2.51}]}, {"line": "O 1s", "atom": "O6", "which": "the O whose bonds the defect changes most, or one of several such, which is on or near a site of its own, 2.2 Å from the nearest part of the defect", "neighbours_in_r²SCAN": "4 Al at 1.85 to 2.16 Å and 1 Mo at 2.19 Å", "Bader_charge_in_r²SCAN_e": -1.65, "against": "the line of O in the perfect crystal", "shift_eV": {"r²SCAN": -0.36, "HSE06": -0.32, "PBEsol": -0.29}, "agreement_between_methods": "The three methods agree on the sign. They span 0.07 eV, or 22% of their mean size.", "parts_in_r²SCAN_eV": {"initial_state": 0.06, "screening": -0.42}, "alignment_and_images_included_in_r²SCAN_eV": 0.15, "reference_sites_in_r²SCAN": [{"neighbours": "4 Al at 1.86 to 1.97 Å", "Bader_charge_e": -1.67}]}, {"line": "Al 2p", "atom": "Al23", "which": "of the Al at and around the defect, the one with the largest initial-state shift, which is on or near a site of its own, 4.7 Å from the nearest part of the defect", "neighbours_in_r²SCAN": "6 O at 1.82 to 2.04 Å", "Bader_charge_in_r²SCAN_e": 2.5, "against": "the line of Al in the perfect crystal", "shift_eV": {"r²SCAN": 0.32, "HSE06": 0.34, "PBEsol": 0.31}, "agreement_between_methods": "The three methods agree on the sign. They span 0.03 eV, or 9% of their mean size.", "parts_in_r²SCAN_eV": {"initial_state": 0.35, "screening": -0.03}, "alignment_and_images_included_in_r²SCAN_eV": 0.15, "reference_sites_in_r²SCAN": [{"neighbours": "6 O at 1.86 to 1.97 Å", "Bader_charge_e": 2.51}]}], "structure_in_r²SCAN": {"shape": "One Mo lies between the sites, with 6 O at 2.19 Å and 6 Al at 2.22 to 2.81 Å.", "largest_force_eV_per_Å": 0.02, "nearest_and_most_shifted_atoms": {"columns": "atom, x, y and z (Å from the defect's middle), Bader charge (e), and initial-state shift (eV; Al 2p and O 1s) from its own site in the perfect crystal, or for one of the defect's own atoms from its reference", "rows": ["Mo1 0.000 0.000 0.000 +0.01 –", "O2 -0.844 1.672 -1.135 -1.65 +0.06", "O3 0.844 -1.672 1.136 -1.65 +0.06", "O4 -1.869 0.105 1.137 -1.65 +0.06", "O5 -1.026 -1.567 -1.136 -1.65 +0.06", "O6 1.025 1.566 1.137 -1.65 +0.06", "O7 1.870 -0.106 -1.135 -1.65 +0.06", "Al8 0.000 0.001 2.223 +2.42 -0.30", "Al9 0.000 0.000 -2.223 +2.42 -0.31", "Al10 2.416 1.419 -0.242 +2.51 -0.04", "Al11 -0.022 2.802 0.243 +2.51 -0.04", "Al12 2.438 -1.383 0.243 +2.51 -0.04", "Al13 -2.416 -1.420 0.243 +2.51 -0.04", "Al14 -2.438 1.383 -0.242 +2.51 -0.04", "Al15 0.021 -2.803 -0.242 +2.51 -0.04", "O16 1.457 2.766 -1.102 -1.67 -0.02", "O17 0.719 1.287 -3.300 -1.67 +0.34", "O18 -1.475 -0.020 -3.300 -1.67 +0.34", "O19 -0.720 -1.287 3.301 -1.67 +0.34", "O20 0.755 -1.267 -3.300 -1.67 +0.34", "O21 1.475 0.020 3.301 -1.67 +0.34", "O22 -0.755 1.268 3.301 -1.67 +0.34", "Al23 0.000 0.000 -4.704 +2.50 +0.35", "Al24 0.000 0.000 4.705 +2.50 +0.35"]}, "primitive_cell_Å": ["-4.7596 0.0000 0.0000", "2.3798 -4.1219 0.0000", "-2.3798 1.3740 4.3321"], "supercell_matrix": [[-2, -3, -1], [0, 2, -1], [3, 0, -1]], "nearest_image_Å": 12.7}, "run_times": ["r²SCAN relaxation in VASP, with core levels and a triplet's single point (191 atoms): 674 s on 16 vCPUs (Intel Xeon).", "r²SCAN relaxation of the perfect cell in VASP, with core levels and Bader charges (190 atoms): 284 s on 16 vCPUs (AMD EPYC).", "r²SCAN single point in VASP, and its Bader charges in critic2, 2 runs (190 to 191 atoms): 225 to 226 s each on 16 vCPUs (AMD EPYC, Intel Xeon).", "r²SCAN single points without a core hole and with each, in VASP, from a semilocal warm-up, 3 runs (190 to 191 atoms): 305 to 660 s each on 16 vCPUs (AMD EPYC).", "HSE06 single point without a core hole, in VASP, from a semilocal warm-up, 2 runs (190 to 191 atoms): 979 to 1,563 s each on 16 vCPUs (AMD EPYC).", "HSE06 single point with a core hole, in VASP, from a semilocal warm-up, 5 runs (190 to 191 atoms): 899 to 1,133 s each on 16 vCPUs (AMD EPYC, Intel Xeon).", "PBEsol single points without a core hole and with each, in VASP, from a semilocal warm-up, 3 runs (190 to 191 atoms): 177 to 403 s each on 16 vCPUs (AMD EPYC).", "PBEsol single point without a core hole, in VASP, from a semilocal warm-up (190 atoms): 63 s on 16 vCPUs (Intel Xeon)."]}